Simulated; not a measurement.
{"formula": "Y(SeO3)F", "space_group": "P2_1/m", "property": "band gap under pressure", "method": {"name": "r²SCAN, from cells of slightly less and more volume with the shape and atoms relaxed, at 0 K", "program": "dft", "known_error": "In our tests of r²SCAN on nine mostly stiff crystals without moments, the gap's dE/d ln V was on average 1.0 eV from the measured one and its dE/dP 7 meV per GPa, though a soft crystal's error per GPa can be many times that."}, "notes": ["The remaining notes are on the crystal's structure and ground state.", "A real form can lie above another if it is made at high pressure or temperature. DFT can also misrank two forms, as r²SCAN puts rutile above anatase, and hcp Co above bcc.", "The gap in r²SCAN is typically 20 to 30% too narrow, by our tests."], "caution": "Some of these results are doubtful; see the notes after them.", "values": {"gap_slope_with_pressure_meV_per_GPa": -143, "gap_slope_with_log_volume_eV": 7.96, "least_direct_gap_slope_with_log_volume_eV": 6.46, "hydrostatic_bulk_modulus_GPa": 55.7}, "structure": {"cell": {"a": 4.387, "b": 7.013, "c": 6.562, "beta": 95.62}, "sites": [["Y", "2e", 0.0397, 0.25, 0.1326], ["Se", "2e", 0.8175, 0.25, 0.6486], ["O", "2e", 0.0777, 0.25, 0.4796], ["O", "4f", 0.0564, 0.574, 0.1806], ["F", "2e", 0.5392, 0.25, 0.1412]], "relaxed_in": "r²SCAN", "starting_structure": "a calculated one from the Materials Project"}, "ground_state": {"method": "r²SCAN", "program": "dft", "energy_above_hull_meV_per_atom": 11, "band_gap_eV": 4.46, "magnetic_order": "none"}, "notes_on_the_results": {"notes": ["With 2% less and more volume (steps of 0.02 in ln V), and the shape and atoms relaxed, the pressure changes by +1.05 and −1.18 GPa, which is a bulk modulus of 55.7 GPa. Each 1% of volume changes a by 0.22%, b by 0.23% and c by 0.42%, and the angles too.", "The r²SCAN gap changes by −162 meV when squeezed and by +156 meV when stretched, so dE/d ln V is 7.96 eV and dE/dP is −142.7 meV per GPa.", "The least direct gap changes by −131 meV when squeezed and by +127 meV when stretched, so its dE/d ln V is 6.46 eV and its dE/dP is −115.8 meV per GPa.", "In this method a strain lowers the structure's energy, so it is mechanically unstable, and these results are for it with its symmetry kept.", "The remaining notes are on the crystal's structure and ground state.", "Another structure of this formula, one from the Materials Project in space group P2_1/c, lies 7 meV per atom below the crystal."]}, "run_times": {"this_property": ["r²SCAN relaxation in a fixed cell, 9 runs (12 atoms, 192 k-points): from 11 s (4 steps) to 19 s (6 steps) on 16 vCPUs (AMD EPYC), summing to 2.2 min.", "r²SCAN single point with band energies, 3 runs (12 atoms, 48 k-points): from 11 s (bands at 75 k-points) to 12 s (bands at 70 k-points) on 4 vCPUs (AMD EPYC), summing to 34 s.", "Together these used 37 vCPU-minutes."]}}